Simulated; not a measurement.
{"formula": "LiNbCoAl", "space_group": "F-43m", "property": "band gap under pressure", "method": {"name": "r²SCAN, from cells of slightly less and more volume with the shape and atoms relaxed, at 0 K", "program": "dft", "known_error": "In our tests of r²SCAN on nine mostly stiff crystals without moments, the gap's dE/d ln V was on average 1.0 eV from the measured one and its dE/dP 7 meV per GPa, though a soft crystal's error per GPa can be many times that."}, "notes": ["The remaining notes are on the crystal's structure and ground state.", "r²SCAN puts the magnetic metals Cr, Fe and Co too low in energy beside many of their compounds, so one that has been made can seem unstable, most of all where that element is among its competing phases.", "In an intermetallic compound, boride, carbide or silicide of a transition metal, the gap in r²SCAN can be too wide as well as too narrow."], "caution": "Some of these results are doubtful; see the notes after them.", "structure": {"cell": {"a": 5.918}, "sites": [["Li", "4a", 0, 0, 0], ["Nb", "4c", 0.25, 0.25, 0.25], ["Co", "4b", 0.5, 0.5, 0.5], ["Al", "4d", 0.75, 0.75, 0.75]], "relaxed_in": "r²SCAN", "starting_structure": "a calculated one from the Open Quantum Materials Database"}, "values": {"gap_slope_with_pressure_meV_per_GPa": -4.5, "gap_slope_with_log_volume_eV": 0.7, "least_direct_gap_slope_with_log_volume_eV": -0.88, "hydrostatic_bulk_modulus_GPa": 155}, "ground_state": {"method": "r²SCAN", "program": "dft", "energy_above_hull_meV_per_atom": 25, "band_gap_eV": 0.69, "magnetic_order": "none"}, "notes_on_the_results": {"notes": ["With 2% less and more volume (steps of 0.02 in ln V), and the shape and atoms relaxed, the pressure changes by +3.23 and −2.97 GPa, which is a bulk modulus of 155 GPa.", "The r²SCAN gap changes by −15 meV when squeezed and by +13 meV when stretched, so dE/d ln V is 0.70 eV and dE/dP is −4.5 meV per GPa.", "The least direct gap changes by +17 meV when squeezed and by −18 meV when stretched, so its dE/d ln V is −0.88 eV and its dE/dP is 5.7 meV per GPa.", "A slope of under 1 eV in the volume is within the method's error, so even its sign is unsure."]}, "run_times": {"this_property": ["r²SCAN relaxation in a fixed cell, 3 runs (4 atoms, 9×9×9 k-mesh, 1 step): 7 to 9 s each on 4 vCPUs (Intel Xeon), summing to 24 s.", "r²SCAN single point with band energies, 3 runs (4 atoms, 432 k-points, bands at 35 k-points): 8 to 9 s each on 4 vCPUs (Intel Xeon), summing to 25 s.", "Together these used 3.3 vCPU-minutes."]}}